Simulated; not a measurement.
{"formula": "RhPd", "space_group": "P3m1", "property": "orbital make-up of the electronic states", "method": {"name": "r²SCAN, with Löwdin's projections of the states", "program": "our DFT code", "known_error": "In our tests on 61 crystals, our DFT code and VASP agreed within 0.05 eV on a centre and 1 point on a share nine times in ten, but another choice of orbitals often changes a share by 10 to 60% of itself, and typically moves a centre by 0.1 eV, or by 0.3 for an early metal's d and 0.7 for a metal's p."}, "notes": ["Our DFT code projects the states on free atoms' orbitals, made orthogonal by Löwdin's method, and our own script averages over energy, so counts and shares are approximate.", "A shell's centre is the mean energy of the middle 80% of its filled states, over all its element's atoms, and its marks are the means around their 10% and 90% points. Its count includes its share of the bonds, so a formally empty shell has one too.", "Energies are from the Fermi level, and states are counted down to −12 eV. A shell may have gaps between its marks, so its centre is a mean and needn't be a level. Weight in a distant band can pull a mark far out, and the centre too.", "Densities of states are of both spins, and are converged to about 5%, except beside narrow peaks and in dips. Those at the Fermi level are averaged over about 0.1 eV, so beside a steep edge they take in its tail.", "The rest of the states lies in shells that aren't named, such as most elements' outer s, or in no orbital, as between the atoms. Most metals' empty p shells aren't projected on, so their neighbours' counts and shares take in part of that weight."], "caution": "The crystal's structure or ground state is in some doubt; see the notes after the results.", "structure": {"cell": {"a": 2.724, "c": 8.922}, "sites": [["Rh", "1a", 0, 0, 0], ["Rh", "1b", "1/3", "2/3", 0.2364], ["Pd", "1a", 0, 0, 0.4892], ["Pd", "1c", "2/3", "1/3", 0.7484]], "relaxed_in": "r²SCAN", "starting_structure": "a calculated one from the Alexandria database"}, "values": {"filled_shells": {"Rh 4d": {"electrons_per_atom": 8.1, "centre_eV": -3.01, "lower_mark_eV": -5.3, "upper_mark_eV": -0.6}, "Pd 4d": {"electrons_per_atom": 9.2, "centre_eV": -2.79, "lower_mark_eV": -4.9, "upper_mark_eV": -0.6}}, "states_at_the_fermi_level_per_eV_per_atom": 1.57, "mean_states_per_eV_per_atom_in_ranges_from_the_fermi_level": {"−1.5 to 0 eV": 1.48, "−0.3 to 0 eV": 1.64, "0 to 0.3 eV": 1.73, "0 to 1.5 eV": 0.77}, "shares_at_the_fermi_level_percent": {"Rh 4d": 53, "Pd 4d": 43, "the rest": 4}, "states_at_the_fermi_level_per_eV_per_atom_of_its_element": {"Rh 4d": 1.67, "Pd 4d": 1.33}}, "ground_state": {"method": "r²SCAN", "program": "our DFT code", "energy_above_hull_meV_per_atom": 59, "magnetic_order": "none", "kind_of_order_is_decided_in_this_method": false}, "notes_on_the_results": {"notes": ["Within 1.5 eV of the Fermi level the density of states, per eV and atom and averaged over about 0.1 eV, is highest (1.91) at +0.20 eV. Within 1.5 eV of the Fermi level it is lowest (0.23) at +1.35 eV.", "The remaining notes are on the crystal's structure and ground state.", "Another structure of this formula, one from Alexandria in space group R-3m, lies 16 meV per atom below the crystal.", "The magnetic order is undecided, since the lowest states are too close to rank with confidence."]}, "run_times": {"this_property": ["Our DFT code, r²SCAN single point with density of states (4 atoms, 900 k-points, 6,272-point k-mesh for the density of states): 73 s on 4 vCPUs (Intel Xeon)."]}}